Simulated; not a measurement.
{"series": "Ions by the loss of H from SOₙH2, in the gas", "what_changes": "the number of O ligands, n", "about": "These values are gathered from the members' own records, and the series may have further members that aren't given here. A pair of members is compared in the methods that have both. The methods disagree on it if two put it in opposite orders, each by more than any stated margin, and it's otherwise too close to tell if one is within that margin. Signs are counted likewise. A percentage is null where the mean size is within the margin. Agreement between methods doesn't show that they're right.", "quantities": [{"quantity": "the threshold at 0 K of dissociative attachment, with the electron on what is lost, in eV", "methods_and_checks": ["A threshold is the least energy that an electron has to bring for the parts at rest, with no barrier or resonance calculated, and a negative one means that the step gives out energy. Single points in PySCF, in a triple-zeta basis with diffuse functions (quadruple zeta for CCSD(T)), on ωB97X-D3(BJ) structures, with a shared spin–orbit shift and, unless the value is vertical, zero-point energy. A member may never have been made. Each ion has the lowest form that any start reached. Other isomers weren't searched for, and may lie lower. Thresholds of attachment aren't checked against measurements."], "members": [{"member": "e⁻ + H2S → SH + H⁻", "ωB97M-V": 3.1, "PBE0-D3(BJ)": 3.17, "r²SCAN-D4": 3.09, "B2GP-PLYP-D3(BJ)": 3.22, "CCSD(T)": 3.12}, {"member": "e⁻ + S(O)H2 → S(O)H + H⁻", "ωB97M-V": 1.6, "PBE0-D3(BJ)": 1.71, "r²SCAN-D4": 1.62, "B2GP-PLYP-D3(BJ)": 1.81, "CCSD(T)": 1.69}, {"member": "e⁻ + SO2H2 → HSO2 + H⁻", "ωB97M-V": 2.17, "PBE0-D3(BJ)": 2.25, "r²SCAN-D4": 2.09, "B2GP-PLYP-D3(BJ)": 2.37, "CCSD(T)": 2.28}], "agreement": {"margin": 0.05, "all methods": {"on_each_member's_sign": {"agree": 3, "disagree": 0}, "on_each_pair's_order": {"agree": 3, "disagree": 0}}, "PBE0-D3(BJ) against ωB97M-V": {"on_each_member's_sign": {"agree": 3, "disagree": 0}, "on_each_pair's_order": {"agree": 3, "disagree": 0}, "mean_difference": 0.0867, "mean_absolute_difference_as_percent_of_the_mean_size": 3.8, "mean_absolute_difference_in_changes_between_members_as_percent_of_their_mean_size": 2.7}, "r²SCAN-D4 against ωB97M-V": {"on_each_member's_sign": {"agree": 3, "disagree": 0}, "on_each_pair's_order": {"agree": 3, "disagree": 0}, "mean_difference": -0.0233, "mean_absolute_difference_as_percent_of_the_mean_size": 1.6, "mean_absolute_difference_in_changes_between_members_as_percent_of_their_mean_size": 6.7}, "B2GP-PLYP-D3(BJ) against ωB97M-V": {"on_each_member's_sign": {"agree": 3, "disagree": 0}, "on_each_pair's_order": {"agree": 3, "disagree": 0}, "mean_difference": 0.177, "mean_absolute_difference_as_percent_of_the_mean_size": 7.7, "mean_absolute_difference_in_changes_between_members_as_percent_of_their_mean_size": 6.0}, "CCSD(T) against ωB97M-V": {"on_each_member's_sign": {"agree": 3, "disagree": 0}, "on_each_pair's_order": {"agree": 3, "disagree": 0}, "mean_difference": 0.0733, "mean_absolute_difference_as_percent_of_the_mean_size": 3.2, "mean_absolute_difference_in_changes_between_members_as_percent_of_their_mean_size": 6.0}}}, {"quantity": "the threshold at 0 K of dissociative ionisation, in eV", "methods_and_checks": ["A threshold is the least energy that an electron has to bring for the parts at rest, with no barrier or resonance calculated, and a negative one means that the step gives out energy. Single points in PySCF, in a triple-zeta basis with diffuse functions (quadruple zeta for CCSD(T)), on ωB97X-D3(BJ) structures, with a shared spin–orbit shift and, unless the value is vertical, zero-point energy. A member may never have been made. Each ion has the lowest form that any start reached. Other isomers weren't searched for, and may lie lower. The check that follows covers only the members that are marked as within it. On 16 measured thresholds of dissociative ionisation (of halomethanes, three hydrides and three carbonyls), ωB97M-V is off by a mean of 0.25 eV (2.1%), which passes the limit of 3% that was set beforehand, as do its trends."], "members": [{"member": "e⁻ + H2S → SH⁺ + H + 2 e⁻", "ωB97M-V": 14.25, "PBE0-D3(BJ)": 14.11, "r²SCAN-D4": 14.14, "B2GP-PLYP-D3(BJ)": 14.02, "CCSD(T)": 14.19}, {"member": "e⁻ + S(O)H2 → S(O)H⁺ + H + 2 e⁻", "ωB97M-V": 12.34, "PBE0-D3(BJ)": 12.52, "r²SCAN-D4": 12.55, "B2GP-PLYP-D3(BJ)": 12.31, "CCSD(T)": 12.31}, {"member": "e⁻ + SO2H2 → HSO2⁺ (rearranged) + H + 2 e⁻", "note": "HSO2⁺ has 1 stretched or broken S–H bond (2.16 Å) and 1 new O–H contact at a bonding distance (0.98 Å). So this value isn't comparable with an intact ion's.", "ωB97M-V": 10.71, "PBE0-D3(BJ)": 10.94, "r²SCAN-D4": 10.94, "B2GP-PLYP-D3(BJ)": 10.8, "CCSD(T)": 10.87}], "agreement": {"margin": 0.05, "all methods": {"on_each_member's_sign": {"agree": 3, "disagree": 0}, "on_each_pair's_order": {"agree": 3, "disagree": 0}}, "PBE0-D3(BJ) against ωB97M-V": {"on_each_member's_sign": {"agree": 3, "disagree": 0}, "on_each_pair's_order": {"agree": 3, "disagree": 0}, "mean_difference": 0.09, "mean_absolute_difference_as_percent_of_the_mean_size": 1.5, "mean_absolute_difference_in_changes_between_members_as_percent_of_their_mean_size": 10.5}, "r²SCAN-D4 against ωB97M-V": {"on_each_member's_sign": {"agree": 3, "disagree": 0}, "on_each_pair's_order": {"agree": 3, "disagree": 0}, "mean_difference": 0.11, "mean_absolute_difference_as_percent_of_the_mean_size": 1.5, "mean_absolute_difference_in_changes_between_members_as_percent_of_their_mean_size": 9.6}, "B2GP-PLYP-D3(BJ) against ωB97M-V": {"on_each_member's_sign": {"agree": 3, "disagree": 0}, "on_each_pair's_order": {"agree": 3, "disagree": 0}, "mean_difference": -0.0567, "mean_absolute_difference_as_percent_of_the_mean_size": 0.9, "mean_absolute_difference_in_changes_between_members_as_percent_of_their_mean_size": 9.0}, "CCSD(T) against ωB97M-V": {"on_each_member's_sign": {"agree": 3, "disagree": 0}, "on_each_pair's_order": {"agree": 3, "disagree": 0}, "mean_difference": 0.0233, "mean_absolute_difference_as_percent_of_the_mean_size": 0.7, "mean_absolute_difference_in_changes_between_members_as_percent_of_their_mean_size": 6.2}}}, {"quantity": "the threshold at 0 K of dissociative attachment, with the electron on what remains, in eV", "methods_and_checks": ["A threshold is the least energy that an electron has to bring for the parts at rest, with no barrier or resonance calculated, and a negative one means that the step gives out energy. Single points in PySCF, in a triple-zeta basis with diffuse functions (quadruple zeta for CCSD(T)), on ωB97X-D3(BJ) structures, with a shared spin–orbit shift and, unless the value is vertical, zero-point energy. A member may never have been made. Each ion has the lowest form that any start reached. Other isomers weren't searched for, and may lie lower. Thresholds of attachment aren't checked against measurements."], "members": [{"member": "e⁻ + H2S → SH⁻ + H", "ωB97M-V": 1.59, "PBE0-D3(BJ)": 1.56, "r²SCAN-D4": 1.56, "B2GP-PLYP-D3(BJ)": 1.55, "CCSD(T)": 1.59}, {"member": "e⁻ + S(O)H2 → S(O)H⁻ + H", "ωB97M-V": 1.15, "PBE0-D3(BJ)": 1.17, "r²SCAN-D4": 1.21, "B2GP-PLYP-D3(BJ)": 1.12, "CCSD(T)": 1.14}, {"member": "e⁻ + SO2H2 → HSO2⁻ + H", "ωB97M-V": 0.36, "PBE0-D3(BJ)": 0.43, "r²SCAN-D4": 0.46, "B2GP-PLYP-D3(BJ)": 0.39, "CCSD(T)": 0.43}], "agreement": {"margin": 0.05, "all methods": {"on_each_member's_sign": {"agree": 3, "disagree": 0}, "on_each_pair's_order": {"agree": 3, "disagree": 0}}, "PBE0-D3(BJ) against ωB97M-V": {"on_each_member's_sign": {"agree": 3, "disagree": 0}, "on_each_pair's_order": {"agree": 3, "disagree": 0}, "mean_difference": 0.02, "mean_absolute_difference_as_percent_of_the_mean_size": 3.9, "mean_absolute_difference_in_changes_between_members_as_percent_of_their_mean_size": 8.1}, "r²SCAN-D4 against ωB97M-V": {"on_each_member's_sign": {"agree": 3, "disagree": 0}, "on_each_pair's_order": {"agree": 3, "disagree": 0}, "mean_difference": 0.0433, "mean_absolute_difference_as_percent_of_the_mean_size": 6.1, "mean_absolute_difference_in_changes_between_members_as_percent_of_their_mean_size": 10.6}, "B2GP-PLYP-D3(BJ) against ωB97M-V": {"on_each_member's_sign": {"agree": 3, "disagree": 0}, "on_each_pair's_order": {"agree": 3, "disagree": 0}, "mean_difference": -0.0133, "mean_absolute_difference_as_percent_of_the_mean_size": 3.2, "mean_absolute_difference_in_changes_between_members_as_percent_of_their_mean_size": 5.7}, "CCSD(T) against ωB97M-V": {"on_each_member's_sign": {"agree": 3, "disagree": 0}, "on_each_pair's_order": {"agree": 3, "disagree": 0}, "mean_difference": 0.02, "mean_absolute_difference_as_percent_of_the_mean_size": 2.6, "mean_absolute_difference_in_changes_between_members_as_percent_of_their_mean_size": 6.5}}}]}